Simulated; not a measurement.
{"material": "amorphous SiO₂/largely crystalline HfO₂ with an oxide layer of 75% Al and 25% Ba", "family": "dipole layers between amorphous silica and largely crystalline hafnia", "design": {"dopant": "Ba", "codopant": "Al", "share": 75}, "added_cations_1e14_per_cm2": {"Al": 5.44, "Ba": 1.81}, "method": "Learned potentials made this structure. NEP89 quenched the two films, and PET-MAD relaxed them, and then, with every mass set to 25 u, melted the middle of the stack at 5000 K, held it at 3200 K for 4.5 ps, cooled it to 1400 K in 9 ps and then to 100 K, and relaxed it. r²SCAN at 500 eV (PAW, Γ point, dipole correction) then relaxed it for up to 12 steps, towards 0.12 eV/Å. Atoms tagged 0 stayed where the potentials put them, and those tagged 2 moved as one body. The undoped stacks' and crystalline oxides' values were calculated beforehand in the DFT code, with the same PAW files. A threshold shift is the vacuum step of a blank, which is the same stack with a layer of HfO₂, less this stack's.", "check_against_measurements": "This method missed its check: for six elements, differences between mean shifts were 0.32 V off, where 0.25 was allowed and predicting no change gives 0.44. That supports a large change's direction, and not its size. The other quantities are unchecked. Measured with Al alone, in other stacks: +40 mV for each 10¹⁴/cm² (Suarez-Segovia et al., IEEE Electron Device Letters), and +0.12 V for 0.56 nm of its oxide (Zheng et al., IEEE Transactions on Electron Devices, 2022). No measured shift was compared for Ba.", "limits": "There is no silicon channel, gate metal or fixed charge, and the layer was put at the interface by hand. The potentials have no explicit long-range electrostatics. PET-MAD's energies favour large dipoles more than r²SCAN's do, so it probably exaggerates differences between layers. The slab's free faces can set its gap. The melt's height is fixed by an assumed volume for each oxide, which the added thickness mostly repeats.", "note": "This is one small glass. Its step scatters from glass to glass by 0.6 to 1.2 V, depending on the layer, so only the mean of many is a prediction. A state's shares are as the DFT code divides it among the atoms, and another division would give other shares.", "zero_of_the_shifts": "The blank only adds HfO₂ to HfO₂, which should shift nothing, yet its vacuum step lies 0.26 ± 0.05 V from that of the stack with no layer, for an unknown cause. So the zero of these shifts is unsure by about that much, and those from the blank were mostly more negative than the measured ones.", "threshold_shift_of_all_cells_V": {"mean": -0.43, "standard_error": 0.08, "cells": 127, "mean_from_the_stack_with_no_layer": -0.165}, "r2SCAN": {"vacuum_step_hafnia_less_silica_eV": -0.789, "slab_gap_eV": 4.368, "highest_filled_state_shares": {"Si": 0.0, "O": 0.96, "Hf": 0.03, "Al": 0.0, "Ba": 0.0}, "lowest_empty_state_shares": {"Si": 0.04, "O": 0.59, "Hf": 0.31, "Al": 0.03, "Ba": 0.03}, "threshold_shift_V": -0.719, "largest_force_left_eV_per_angstrom": 0.077, "dopants": {"Al": {"effective_coordination_number": 4.14, "oxygen_bond_angstrom": 1.797, "share_of_its_oxygens_on_Si": 0.4, "share_of_its_oxygens_on_Hf": 0.55}, "Ba": {"effective_coordination_number": 5.72, "oxygen_bond_angstrom": 2.749, "share_of_its_oxygens_on_Si": 0.38, "share_of_its_oxygens_on_Hf": 0.62}}, "Si_O_Si_bridges": 43, "oxygens_on_one_Si": 10, "O_O_bonds": 0}, "structure_from_the_learned_potentials": {"cell_angstrom": [10.5, 10.5, 29.0], "elements": "Si O O O O O O Si O Si O O Si O Si Si O O O O O O O Si O Si Si Si O Si O O Si O Si O O O Si Si O O O O O O Si Si O O O O O O Si Si O O O O O Si Si O O O O Si O Si O Si O Hf Hf O Hf Hf Hf O O Hf Hf O O Hf Hf O Hf O O O O O O O Hf O Hf Hf O O O Hf O O O O O O Hf O O Hf O O O Hf O O O Hf O O O Hf O Hf O O O O O O O Hf Hf O Hf Hf O O O O Al Al Al Ba O O O O O Al O O O Al Al O Ba O O", "tags": "0001010101010001011001101010100111000001011010011110001100101100101111101222212122212212112121222111122122112211111112222221122111212121122121111111111111111111111", "positions_angstrom": [[4.192, 7.309, 6.439], [10.113, 2.678, 7.115], [5.676, 0.878, 5.317], [4.547, 4.839, 12.335], [7.445, 2.252, 6.823], [3.782, 7.396, 12.204], [2.158, 2.069, 6.594], [4.991, 8.486, 11.933], [2.629, 6.923, 6.212], [1.377, 3.09, 14.46], [1.363, 6.406, 8.54], [2.394, 5.634, 10.885], [7.486, 5.762, 8.774], [6.693, 7.176, 8.66], [5.198, 10.013, 6.136], [8.694, 0.224, 9.965], [8.448, 8.192, 6.573], [7.674, 5.2, 10.256], [9.237, 8.034, 12.326], [10.499, 6.681, 6.172], [5.989, 3.708, 5.449], [3.695, 3.062, 10.436], [0.761, 7.695, 10.781], [3.377, 1.341, 7.389], [0.764, 9.645, 12.839], [1.363, 6.176, 6.912], [0.174, 0.355, 13.812], [5.959, 2.256, 6.2], [4.781, 9.856, 12.668], [1.162, 3.162, 7.275], [6.44, 9.789, 7.158], [9.0, 3.279, 11.543], [1.073, 6.215, 10.15], [10.071, 10.093, 10.614], [8.837, 1.728, 7.42], [5.156, 6.067, 6.08], [8.263, 9.516, 8.976], [6.666, 4.734, 7.82], [5.213, 7.354, 9.277], [0.107, 3.63, 11.592], [4.788, 8.552, 5.533], [6.25, 3.205, 11.152], [4.803, 6.037, 10.098], [4.737, 2.256, 7.3], [7.717, 0.399, 11.245], [1.644, 3.34, 8.831], [6.424, 5.077, 6.226], [7.853, 0.625, 12.868], [9.391, 1.092, 13.179], [4.213, 2.204, 12.763], [6.7, 1.571, 13.389], [8.926, 6.031, 8.09], [8.643, 1.626, 9.028], [3.774, 10.405, 6.806], [4.717, 3.242, 11.691], [7.582, 4.105, 11.461], [4.245, 7.67, 8.037], [7.83, 5.786, 5.725], [5.178, 8.6, 10.326], [1.404, 4.589, 6.589], [0.566, 3.825, 13.182], [10.444, 8.843, 11.613], [8.938, 6.659, 6.58], [8.978, 0.225, 6.808], [0.567, 3.346, 15.875], [2.813, 1.052, 8.887], [0.086, 5.021, 10.69], [2.344, 2.361, 9.883], [1.136, 2.431, 11.037], [3.835, 5.985, 11.397], [6.243, 7.53, 12.513], [8.029, 9.513, 7.365], [7.614, 8.811, 16.278], [9.659, 1.477, 23.256], [4.411, 9.311, 22.155], [0.912, 7.872, 23.68], [6.16, 1.476, 23.257], [0.897, 3.196, 17.946], [9.659, 6.727, 23.255], [4.387, 9.551, 20.137], [2.661, 8.194, 21.863], [7.909, 9.314, 22.158], [2.66, 6.723, 23.252], [3.315, 6.762, 17.476], [0.907, 5.431, 23.622], [0.91, 4.06, 22.154], [9.797, 5.755, 19.443], [7.905, 5.433, 23.628], [4.29, 2.867, 18.5], [0.888, 9.999, 19.974], [7.911, 2.626, 23.682], [7.461, 6.899, 14.55], [6.16, 2.946, 21.867], [5.449, 1.287, 17.806], [7.911, 7.875, 23.683], [4.409, 7.872, 23.681], [7.908, 4.063, 22.156], [7.896, 6.732, 19.832], [7.97, 8.145, 18.349], [5.99, 0.29, 19.633], [9.392, 9.68, 17.9], [2.66, 2.944, 21.861], [4.408, 2.622, 23.681], [6.007, 10.407, 16.423], [7.905, 0.184, 23.631], [9.648, 0.224, 21.671], [4.366, 1.596, 20.005], [2.394, 1.816, 18.32], [0.912, 2.622, 23.68], [2.656, 0.219, 21.67], [2.792, 5.832, 19.328], [7.961, 4.199, 19.948], [4.367, 4.354, 19.936], [3.266, 5.491, 15.82], [6.148, 3.893, 18.092], [4.62, 6.924, 19.491], [9.964, 1.875, 18.428], [0.91, 9.31, 22.154], [9.659, 8.198, 21.867], [6.155, 0.223, 21.671], [0.907, 0.181, 23.624], [4.41, 4.061, 22.154], [2.657, 5.469, 21.669], [7.928, 9.484, 20.028], [2.818, 4.31, 17.691], [6.16, 6.724, 23.256], [6.154, 5.472, 21.669], [6.212, 5.605, 19.439], [7.765, 0.976, 16.454], [1.068, 6.715, 19.566], [4.41, 0.181, 23.626], [1.86, 6.543, 15.131], [6.161, 8.197, 21.867], [7.712, 1.477, 19.569], [9.648, 5.473, 21.67], [8.011, 2.993, 18.346], [9.545, 0.267, 19.562], [9.66, 2.948, 21.867], [2.66, 1.474, 23.254], [2.758, 0.133, 19.496], [4.41, 5.43, 23.625], [9.545, 4.338, 17.859], [6.591, 6.661, 17.583], [0.936, 4.18, 19.759], [6.166, 5.927, 13.546], [5.074, 0.907, 13.492], [7.795, 8.108, 13.254], [9.888, 5.856, 15.515], [6.028, 9.263, 18.278], [7.621, 9.747, 13.714], [7.335, 4.858, 12.862], [9.491, 6.962, 17.829], [4.674, 0.508, 15.134], [8.885, 10.134, 16.269], [5.144, 6.005, 15.012], [5.003, 8.46, 16.194], [2.797, 3.793, 14.767], [4.422, 8.164, 18.047], [6.317, 7.295, 15.934], [1.347, 1.458, 14.128], [2.574, 9.149, 15.39], [10.287, 10.132, 15.22], [3.158, 9.462, 17.942]]}, "structure_after_r2SCAN": {"cell_angstrom": [10.5, 10.5, 29.0], "elements": "Si O O O O O O Si O Si O O Si O Si Si O O O O O O O Si O Si Si Si O Si O O Si O Si O O O Si Si O O O O O O Si Si O O O O O O Si Si O O O O O Si Si O O O O Si O Si O Si O Hf Hf O Hf Hf Hf O O Hf Hf O O Hf Hf O Hf O O O O O O O Hf O Hf Hf O O O Hf O O O O O O Hf O O Hf O O O Hf O O O Hf O O O Hf O Hf O O O O O O O Hf Hf O Hf Hf O O O O Al Al Al Ba O O O O O Al O O O Al Al O Ba O O", "tags": "0001010101010001011001101010100111000001011010011110001100101100101111101222212122212212112121222111122122112211111112222221122111212121122121111111111111111111111", "positions_angstrom": [[4.192, 7.309, 6.439], [10.113, 2.678, 7.115], [5.676, 0.878, 5.317], [4.685, 4.731, 12.228], [7.445, 2.252, 6.823], [3.909, 7.285, 12.238], [2.158, 2.069, 6.594], [5.085, 8.4, 11.93], [2.629, 6.923, 6.212], [1.62, 2.999, 14.268], [1.363, 6.406, 8.54], [2.444, 5.589, 10.899], [7.486, 5.762, 8.774], [6.693, 7.176, 8.66], [5.198, 10.013, 6.136], [8.763, 0.22, 9.932], [8.448, 8.192, 6.573], [7.721, 5.157, 10.229], [9.322, 8.162, 12.152], [10.499, 6.681, 6.172], [5.989, 3.708, 5.449], [3.757, 3.072, 10.339], [0.867, 7.677, 10.703], [3.377, 1.341, 7.389], [0.984, 9.636, 12.603], [1.363, 6.176, 6.912], [0.421, 0.278, 13.648], [5.959, 2.256, 6.2], [4.884, 9.749, 12.701], [1.162, 3.162, 7.275], [6.44, 9.789, 7.158], [9.103, 3.161, 11.42], [1.135, 6.176, 10.141], [10.207, 10.128, 10.438], [8.837, 1.728, 7.42], [5.156, 6.067, 6.08], [8.263, 9.516, 8.976], [6.666, 4.734, 7.82], [5.213, 7.354, 9.277], [0.186, 3.578, 11.532], [4.788, 8.552, 5.533], [6.353, 3.079, 10.991], [4.822, 6.011, 10.052], [4.737, 2.256, 7.3], [7.845, 0.321, 11.255], [1.644, 3.34, 8.831], [6.424, 5.077, 6.226], [7.998, 0.563, 12.869], [9.552, 0.975, 13.149], [4.36, 2.061, 12.586], [6.858, 1.541, 13.36], [8.926, 6.031, 8.09], [8.643, 1.626, 9.028], [3.774, 10.405, 6.806], [4.831, 3.154, 11.557], [7.678, 3.97, 11.347], [4.245, 7.67, 8.037], [7.83, 5.786, 5.725], [5.167, 8.589, 10.324], [1.404, 4.589, 6.589], [0.671, 3.778, 13.105], [10.577, 8.882, 11.444], [8.938, 6.659, 6.58], [8.978, 0.225, 6.808], [0.875, 3.191, 15.705], [2.813, 1.052, 8.887], [0.135, 4.994, 10.674], [2.39, 2.358, 9.854], [1.218, 2.379, 11.016], [3.906, 5.898, 11.382], [6.391, 7.459, 12.395], [8.029, 9.513, 7.365], [8.039, 8.594, 16.067], [10.081, 1.244, 22.992], [4.833, 9.078, 21.891], [1.334, 7.638, 23.415], [6.582, 1.242, 22.992], [1.295, 2.996, 17.739], [10.081, 6.494, 22.99], [4.799, 9.322, 19.855], [3.083, 7.961, 21.598], [8.33, 9.08, 21.894], [3.082, 6.49, 22.988], [3.715, 6.601, 17.269], [1.328, 5.198, 23.357], [1.332, 3.827, 21.889], [10.191, 5.532, 19.21], [8.327, 5.2, 23.364], [4.702, 2.644, 18.247], [1.308, 9.776, 19.719], [8.333, 2.392, 23.418], [7.722, 6.763, 14.324], [6.582, 2.713, 21.602], [5.897, 1.095, 17.574], [8.333, 7.642, 23.418], [4.831, 7.639, 23.416], [8.33, 3.83, 21.892], [8.295, 6.512, 19.6], [8.378, 7.925, 18.124], [6.413, 0.08, 19.377], [9.819, 9.441, 17.684], [3.082, 2.71, 21.597], [4.83, 2.389, 23.416], [6.399, 10.231, 16.156], [8.327, -0.049, 23.366], [10.07, -0.009, 21.407], [4.787, 1.382, 19.749], [2.801, 1.623, 18.082], [1.334, 2.389, 23.416], [3.077, -0.014, 21.406], [3.204, 5.619, 19.11], [8.362, 3.969, 19.7], [4.78, 4.125, 19.675], [3.55, 5.338, 15.638], [6.568, 3.678, 17.835], [5.042, 6.707, 19.262], [10.39, 1.656, 18.207], [1.332, 9.077, 21.89], [10.08, 7.965, 21.603], [6.577, -0.01, 21.406], [1.328, -0.052, 23.359], [4.832, 3.828, 21.889], [3.078, 5.236, 21.405], [8.338, 9.266, 19.777], [3.194, 4.128, 17.447], [6.582, 6.491, 22.991], [6.576, 5.239, 21.404], [6.624, 5.373, 19.19], [8.187, 0.79, 16.272], [1.477, 6.484, 19.321], [4.832, -0.052, 23.362], [2.128, 6.392, 14.992], [6.583, 7.964, 21.603], [8.137, 1.254, 19.336], [10.069, 5.24, 21.405], [8.418, 2.75, 18.092], [9.962, 0.047, 19.32], [10.081, 2.715, 21.603], [3.082, 1.241, 22.989], [3.16, -0.064, 19.247], [4.831, 5.197, 23.361], [9.93, 4.127, 17.644], [6.989, 6.449, 17.352], [1.34, 3.957, 19.54], [6.385, 5.825, 13.396], [5.228, 0.848, 13.428], [7.934, 8.081, 13.139], [10.148, 5.658, 15.305], [6.44, 9.069, 18.012], [7.671, 9.691, 13.712], [7.455, 4.657, 12.772], [9.9, 6.748, 17.61], [4.917, 0.448, 15.079], [9.278, 9.932, 16.098], [5.417, 5.858, 14.865], [5.391, 8.322, 15.947], [3.049, 3.69, 14.494], [4.809, 8.003, 17.868], [6.658, 7.12, 15.755], [1.585, 1.391, 13.888], [2.912, 8.983, 15.198], [10.655, 9.973, 15.03], [3.549, 9.288, 17.69]]}, "run_times": ["melt and quench of 2 cells with the learned potential PET-MAD, 64 runs (163 atoms): 2,420 to 5,878 s each on 4 vCPUs (AMD EPYC, Intel Xeon).", "r²SCAN relaxation, 127 runs (163 atoms): 106 to 1,000 s each on 16 vCPUs (AMD EPYC, Intel Xeon).", "HSE06 single point, 4 runs (163 atoms): 404 to 1,352 s each on 16 vCPUs (AMD EPYC, Intel Xeon)."]}